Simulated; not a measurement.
{"film": "amorphous In–Ga oxide (In:Ga = 2:1)", "defect": "one added F", "series": "Added F atoms in amorphous In–Ga oxide (In:Ga = 2:1), from site to site", "method": "Plane-wave PAW DFT in our DFT code, at the one k-point (¼, ¼, ¼) and at the film's own fixed lattice. r²SCAN found the structures, with the middle of a smooth cutoff at 330 eV in the searches and then at 540 eV. HSE06, DD-PBE0 and HISS are single points at those structures, at 510 eV. DD-PBE0 has 1/ε∞ = 0.259 of exact exchange, by the film's calculated ε∞, and HISS is a double range-separated hybrid. An even number of electrons was relaxed without spin, and then tested for a lower magnetic state in r²SCAN, but not in the hybrids. \"HSE06, relaxed\" is no single point, but has each structure converged again in HSE06. At each charge DFT relaxed starting structures about the site. Where a first round of those gave a form of the wanted sort, with an even number of electrons, a learned potential proposed more. The lowest form of that sort was taken, which needn't be the lowest in the cell. Where hops were searched, it then settled, step by step, into any lower minimum that it reaches with its charge kept, either over less than 0.2 eV or, if that minimum is no hop away, by a way no higher than its lowest hop. The film wasn't annealed about it. Only the ion F⁻ was searched, between the film's atoms or in the place of an O that it pushes out. The first starts lay within about 3.5 Å of the chosen O, and were followed wherever they relaxed to. A hop moves the defect by over 1.5 Å, or changes which anions are bonded to each other. It keeps its charge all the way, and in r²SCAN has a barrier back of at least 0.15 eV. Ways on which the charge leaves for a band weren't aimed at, and don't count. A move of under 2.5 Å counts only if the ion both loses a metal and gains one. Changing places with an O was hardly searched. A hop may only cross the void that it's in, and leaving that can take several times as much, so the lowest doesn't show how mobile it is. A hop's barrier is r²SCAN's highest saddle over the start, with no zero-point energy or correction for images. Where it has several, those within 0.1 eV of that one were tested too, and some lower ones, as where its prefactor is large. Its rate adds the waiting time over any of them that lengthens the wait by a quarter or more in some method. An untested one may still be the slowest. A rate is along that one way, and counts no time in any minimum but the start. A hop's end may fall further. A single hop may be undone, so these aren't the activation energies of diffusion. Climbing-image nudged elastic bands (NEBs) ran towards the likeliest neighbouring minima. A saddle was sought at each hump, and any that converged was relaxed down both sides, until saddles, or NEBs with no hump, joined the two ends, or a few rounds had run. The lowest hops found are given, with each sort of end in turn. Rates are from harmonic transition-state theory with quantum modes and no thermal expansion, times Skodje and Truhlar's tunnelling factor for a parabolic barrier. A prefactor is one saddle's rate divided by exp(−barrier/kT), so it includes the zero-point energy, which the barrier leaves out. Every method's rate has r²SCAN's prefactor, in which any other mode within 15 cm⁻¹ of zero counts as 15. The modes are the whole cell's, at the lower cutoff. Structures and charges are r²SCAN's. A way that was still unjoined after a few rounds of NEBs was dropped, unless those put it under every joined hop, in which case more were run. In, Ga and Zn count as bonded to O, F or N within 2.65, 2.35 and 2.5 Å, and to Cl within 0.35 more. Two anions are bonded within 2.1 Å, or 2.3 with Cl. A metal's count of O leaves out an added O₂. Its bond to O is broken or made if it passes that length by 0.15 Å on both sides.", "film's_making": "The film is modelled by 8 cubic, periodic and stoichiometric cells of 180 atoms, with no surface and no hydrogen of their own. A learned potential cooled each from a melt, at 10 K/ps from 1,900 to 700 K, at no pressure. r²SCAN relaxed the cells to zero pressure, though a cube keeps a shear stress of about 1 GPa, and aged them: it put a vacancy (neutral, and +2) or a proton at each O, or a hydride beside each metal atom, relaxed, undid that and relaxed again, and kept any form that was over 0.04 eV lower with no O–O or metal–metal bond. A wider search can still find lower ones. A sputtered or ALD film isn't made so, and its structure may differ.", "known_errors": "At 14 sites of seven such defects in two compositions, r²SCAN's search was repeated with about twice the starts and paths. Two, of F and Cl in an O's place, found lower starts and hadn't ended. Of the others' 14 lowest barriers, eight stayed within 0.05 eV, and six fell, by 3 to 23%, so a lower hop is often missed. Converged again in cells four times as large, in r²SCAN at the lower cutoff, 13 barriers moved by 0.06 eV (root mean square; 4% of their mean), and one of them by about 20%. Another, which moves 26 atoms, didn't converge there. At the same structures, 94 r²SCAN barriers, none of them O₂'s, differed in VASP by 0.05 eV (root mean square; 4% of their mean), and the oxide ion's by 9%. Against the RPA at the same structures, 131 barriers of F, Cl, N₂ and the oxide ion differed by 8% in r²SCAN, 4% in HSE06, 5% in DD-PBE0 and 14% in HISS (root mean squares, over their mean of 1.3 eV). These defects' prefactors weren't tested, and nor was the harmonic approximation.", "lab_check": "We know of no measured barrier or rate that is surely this defect's, so these values are unchecked.", "cell": {"atoms": "In48 Ga24 O108", "side_Å": 13.11, "film's_density_g/cm³": 6.44}, "site": "cell 8, site 142, an O that was chosen at random, apart from its cell's others, though its defect then led to a lower form of the cell", "charges": [{"charge": "−1", "start": {"it_is": "a fluoride ion", "its_anions": [{"atom": "F", "its_metals_(and_how_many_O_each_has)": "In at 2.11 Å (5 O), In at 2.35 Å (6 O), In at 2.45 Å (5 O)", "Bader_charge_e": -0.8}]}, "search": "42 relaxations at neighbouring places, 46 NEBs and 28 saddles, some of which may be the same", "hops": [{"hop": "F moves to another place", "its_move_Å": 3.39, "its_metals": {"kept": "In", "lost": "In2", "gained": "In2Ga"}, "saddles_on_the_way": 1, "film's_change": {"furthest_move": "F by 3.39 Å", "move_over_0.5_Å": "1 F and 4 O", "bonds_broken": "2 In–O and 1 Ga–O", "bonds_made": "1 Ga–O"}, "saddle": {"its_unstable_mode_moves_most": "F", "its_anions": [{"atom": "F", "its_metals_(and_how_many_O_each_has)": "In at 2.15 Å (5 O), In at 2.21 Å (6 O)", "Bader_charge_e": -0.82}], "atoms_within_3.5_Å_of_the_moving_F_xyz": "F 0.00 0.00 0.00; In -0.32 1.04 1.85; In -0.09 -1.84 -1.21; O 1.70 0.96 1.41; O -1.52 -0.58 -1.90; O 1.72 -0.72 -1.80; O -2.29 0.69 1.10; In 2.40 1.09 -0.59; O -1.50 -2.31 0.58; O 1.14 -2.80 0.22; In -3.06 -0.11 -0.65; In 2.47 -0.82 2.09; Ga -0.08 -3.02 1.72", "imaginary_wavenumber_cm⁻¹": 110}, "end": {"it_is": "a fluoride ion", "its_anions": [{"atom": "F", "its_metals_(and_how_many_O_each_has)": "Ga at 2.09 Å (5 O), In at 2.20 Å (5 O), In at 2.29 Å (5 O), In at 2.65 Å (6 O)", "Bader_charge_e": -0.81}]}, "end_over_the_start_eV": {"r²SCAN": 1.56, "HSE06": 1.53, "DD-PBE0": 1.53, "HISS": 1.52, "HSE06, relaxed": 1.52}, "barrier_eV": {"r²SCAN": 2.26, "HSE06": 2.3, "DD-PBE0": 2.31, "HISS": 2.41, "HSE06, relaxed": 2.27}, "barrier's_range_across_methods": {"eV": 0.16, "percent_of_their_mean": 7}, "zero-point_change_eV": 0.0, "rates": {"100 °C": {"prefactor_THz": 9.2, "log10_of_the_rate_per_second": {"r²SCAN": -17.5, "HSE06": -18.1, "DD-PBE0": -18.2, "HISS": -19.6, "HSE06, relaxed": -17.7}, "range_in_decades": 2.1}, "250 °C": {"prefactor_THz": 9.6, "log10_of_the_rate_per_second": {"r²SCAN": -8.7, "HSE06": -9.1, "DD-PBE0": -9.2, "HISS": -10.3, "HSE06, relaxed": -8.9}, "range_in_decades": 1.5}, "400 °C": {"prefactor_THz": 9.9, "log10_of_the_rate_per_second": {"r²SCAN": -3.9, "HSE06": -4.2, "DD-PBE0": -4.3, "HISS": -5.1, "HSE06, relaxed": -4.0}, "range_in_decades": 1.2}}}, {"hop": "F moves to another place", "its_move_Å": 3.27, "its_metals": {"kept": "In", "lost": "In2", "gained": "InGa"}, "saddles_on_the_way": 2, "film's_change": {"furthest_move": "F by 3.27 Å", "move_over_0.5_Å": "1 F, 8 O and 1 Ga", "bonds_broken": "2 In–O and 3 Ga–O", "bonds_made": "3 In–O and 3 Ga–O"}, "saddle": {"its_unstable_mode_moves_most": "F", "its_anions": [{"atom": "F", "its_metals_(and_how_many_O_each_has)": "Ga at 1.88 Å (4 O), In at 2.23 Å (5 O), In at 2.44 Å (5 O)", "Bader_charge_e": -0.81}], "atoms_within_3.5_Å_of_the_moving_F_xyz": "F 0.00 0.00 0.00; Ga -1.22 0.25 -1.41; In 1.27 -1.55 0.98; O -1.92 1.38 0.02; O 2.08 -0.88 -0.86; In -1.12 0.95 1.95; O -0.08 -0.80 2.39; O -0.81 -1.55 -2.15; O -0.15 1.27 -2.46; In 2.04 1.10 -1.68; O 0.54 2.41 2.14; O 2.51 2.11 0.02; O 2.84 -0.13 1.88; O 0.64 -3.38 -0.03; O -3.06 -0.10 -1.69", "imaginary_wavenumber_cm⁻¹": 74}, "end": {"it_is": "a fluoride ion", "its_anions": [{"atom": "F", "its_metals_(and_how_many_O_each_has)": "Ga at 2.06 Å (5 O), In at 2.31 Å (5 O), In at 2.34 Å (5 O)", "Bader_charge_e": -0.82}]}, "end_over_the_start_eV": {"r²SCAN": 0.44, "HSE06": 0.32, "DD-PBE0": 0.31, "HISS": 0.23, "HSE06, relaxed": 0.28}, "barrier_eV": {"r²SCAN": 2.34, "HSE06": 2.15, "DD-PBE0": 2.14, "HISS": 2.01, "HSE06, relaxed": 2.13}, "barrier's_range_across_methods": {"eV": 0.33, "percent_of_their_mean": 15}, "zero-point_change_eV": 0.06, "rates": {"100 °C": {"prefactor_THz": 32.0, "log10_of_the_rate_per_second": {"r²SCAN": -18.1, "HSE06": -15.5, "DD-PBE0": -15.4, "HISS": -13.6, "HSE06, relaxed": -15.3}, "range_in_decades": 4.5}, "250 °C": {"prefactor_THz": 51.0, "log10_of_the_rate_per_second": {"r²SCAN": -8.9, "HSE06": -7.0, "DD-PBE0": -6.9, "HISS": -5.7, "HSE06, relaxed": -6.9}, "range_in_decades": 3.2}, "400 °C": {"prefactor_THz": 62.0, "log10_of_the_rate_per_second": {"r²SCAN": -3.7, "HSE06": -2.3, "DD-PBE0": -2.2, "HISS": -1.3, "HSE06, relaxed": -2.2}, "range_in_decades": 2.5}}}], "barriers_of_the_other_hops_that_were_found,_in_r²SCAN_at_the_lower_cutoff_eV": [2.42, 2.42, 2.51, 2.52, 2.61], "notes": ["While its hops were searched, it settled 0.07 eV under the first search's lowest form, in r²SCAN, and they start from there."]}], "note_on_the_runs": "A run of rough relaxations has up to four, with the time of all and the steps of the longest.", "run_times": ["rough r²SCAN relaxations of a search, in our DFT code, 30 runs (181 atoms): 124 to 1,829 s each on 4 vCPUs (AMD EPYC, AMD EPYC 9755, Intel Xeon).", "rough r²SCAN bands, with their saddles and descents, in our DFT code, 95 runs (181 atoms): 341 to 12,164 s each on 4 vCPUs (AMD EPYC, AMD EPYC 9755, Intel Xeon).", "r²SCAN saddle search and single point, in our DFT code, 2 runs (181 atoms): 223 to 383 s each on 8 vCPUs (AMD EPYC, AMD EPYC 9755).", "single points in HSE06, DD-PBE0, HISS, with the search for lower states, in our DFT code, 4 runs (181 atoms): 45 to 56 s each on one H100.", "HSE06 saddle search and single point, in our DFT code, 2 runs (181 atoms): 37 to 41 s each on one H100.", "r²SCAN relaxation and single point, in our DFT code, 2 runs (181 atoms): 189 to 194 s each on 8 vCPUs (AMD EPYC).", "HSE06 relaxation and single point, in our DFT code, 2 runs (181 atoms): 25 to 29 s each on one H100.", "the whole cell's rough r²SCAN force constants, by finite differences, in our DFT code, 3 runs (181 atoms): 230 to 252 s each on one H100."]}